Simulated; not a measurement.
{"formula": "MgZnAl2", "space_group": "I4/mmm", "property": "orbital make-up of the electronic states", "method": {"name": "r²SCAN, with Löwdin's projections of the states", "program": "our DFT code", "known_error": "In our tests on 61 crystals, our DFT code and VASP agreed within 0.05 eV on a centre and 1 point on a share nine times in ten, but another choice of orbitals often changes a share by 10 to 60% of itself, and typically moves a centre by 0.1 eV, or by 0.3 for an early metal's d and 0.7 for a metal's p."}, "notes": ["Our DFT code projects the states on free atoms' orbitals, made orthogonal by Löwdin's method, and our own script averages over energy, so counts and shares are approximate.", "A shell's centre is the mean energy of the middle 80% of its filled states, over all its element's atoms, and its marks are the means around their 10% and 90% points. Its count includes its share of the bonds, so a formally empty shell has one too.", "In our tests against measurement (in arXiv:1505.05245 and arXiv:2007.11150), r²SCAN put the d states of Zn and Cd 1.6 to 3.2 eV too high.", "Energies are from the Fermi level, and states are counted down to −17 eV. A shell may have gaps between its marks, so its centre is a mean and needn't be a level. Weight in a distant band can pull a mark far out, and the centre too.", "Densities of states are of both spins, and are converged to about 5%, except beside narrow peaks and in dips. Those at the Fermi level are averaged over about 0.1 eV, so beside a steep edge they take in its tail."], "caution": "Some of these results are doubtful; see the notes after them.", "structure": {"cell": {"a": 4.022, "c": 8.423}, "sites": [["Mg", "2a", 0, 0, 0], ["Zn", "2b", 0, 0, 0.5], ["Al", "4d", 0, 0.5, 0.25]], "relaxed_in": "r²SCAN", "starting_structure": "a calculated one from the Alexandria database"}, "values": {"filled_shells": {"Zn 3d": {"electrons_per_atom": 10.0, "centre_eV": -7.72, "lower_mark_eV": -7.9, "upper_mark_eV": -7.5}, "Al 3p": {"electrons_per_atom": 2.7, "centre_eV": -3.7, "lower_mark_eV": -7.8, "upper_mark_eV": -0.7}}, "states_at_the_fermi_level_per_eV_per_atom": 0.34, "mean_states_per_eV_per_atom_in_ranges_from_the_fermi_level": {"−1.5 to 0 eV": 0.34, "−0.3 to 0 eV": 0.35, "0 to 0.3 eV": 0.34, "0 to 1.5 eV": 0.35}, "shares_at_the_fermi_level_percent": {"Al 3p": 54, "Zn 3d": 1, "the rest": 45}, "states_at_the_fermi_level_per_eV_per_atom_of_its_element": {"Zn 3d": 0.014, "Al 3p": 0.37}}, "ground_state": {"method": "r²SCAN", "program": "our DFT code", "energy_above_hull_meV_per_atom": 93, "magnetic_order": "none"}, "notes_on_the_results": {"notes": ["Within 1.5 eV of the Fermi level the density of states, per eV and atom and averaged over about 0.1 eV, is highest (0.38) at the upper end of that range. Within 1.5 eV of the Fermi level it is lowest (0.30) at −0.60 eV.", "The rest of the states lies in shells that aren't named, such as most elements' outer s, or in no orbital, as between the atoms. At the Fermi level it is so large that the named shells are a poor description. Most metals' empty p shells aren't projected on, so their neighbours' counts and shares take in part of that weight."]}, "run_times": {"this_property": ["Our DFT code, r²SCAN single point with density of states (4 atoms, 10×10×10 k-mesh, 18×18×18 k-mesh for the density of states): 18 s on 4 vCPUs (Intel Xeon)."]}}